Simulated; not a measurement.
{"series": "Mn on Mg's site in different crystals", "what_changes": "the host, in order of its band gap", "about": "These values are gathered from the members' own records, and the series may have further members that aren't given here. A pair of members is compared in the methods that have both. The methods disagree on it if two put it in opposite orders, each by more than any stated margin, and it's otherwise too close to tell if one is within that margin. Signs are counted likewise. A percentage is null where the mean size is within the margin. Agreement between methods doesn't show that they're right.", "quantities": [{"quantity": "the donor level, at which it stops being positive, in eV below the conduction-band bottom", "methods_and_checks": ["Each member is one guest atom in a supercell at one k-point, corrected for the cell's size, and usually by a larger cell in r²SCAN, which in narrow gaps has four. With VASP its structures were searched for in PBEsol and relaxed in r²SCAN, with rVV10 where that is named. The hybrids HSE06 and DD-RSH-CAM, in our DFT code, start mainly from those and from each other's, and r²SCAN's levels are set against HSE06's band edges, so the three aren't independent. Spin–orbit coupling is left out. Where an element has several sites, members may be on different ones. A value that isn't settled is left out, and the members' own records have further doubts. On 104 measured levels r²SCAN was 14% of the gap off on average, which passed our mark. It missed on 3d metals on a site and in Ge. On 105 measured levels HSE06 was 13% of the gap off on average, which passed our mark. It missed on 3d metals on a site, on interstitials and in Ge. On 98 measured levels DD-RSH-CAM was 16% of the gap off on average, which passed our mark. It missed on 3d metals on a site, on interstitials, in Ge, on single acceptors, on interstitial hydrogen and on 3d metals. The tests of the method as it's run here weren't blind: the calculation, and our rules for which values count, were refined after results on those cases had been seen, though nothing was fitted to them. In earlier blind tests against measurement, all three passed our mark on hydrogen and missed it on single donors, and r²SCAN passed it on 3d metals and missed it on single acceptors. A level in the gap is never negative, so the tally of signs says nothing here."], "members": [{"member": "MgZn7Se8 (F-43m)", "note": "None was found in HSE06 and DD-RSH-CAM. None is counted, though there may be one, in r²SCAN."}, {"member": "Mg3CdTe4 (P-43m)", "note": "None was found in HSE06 and DD-RSH-CAM. It has no larger supercell.", "r²SCAN+rVV10": 2.69}, {"member": "MgZnSe2 (P-4m2)", "note": "It isn't settled in DD-RSH-CAM.", "r²SCAN+rVV10": 2.6, "HSE06": 2.94}, {"member": "MgZnO2 (Pmc2_1)", "r²SCAN": 1.91, "HSE06": 2.2, "DD-RSH-CAM": 3.34}, {"member": "MgAl2O4 (Fd-3m)", "note": "It isn't settled in DD-RSH-CAM.", "r²SCAN": 4.76, "HSE06": 5.14}, {"member": "MgF2 (P4_2/mnm)", "r²SCAN": 5.79, "HSE06": 5.96, "DD-RSH-CAM": 8.12}], "agreement": {"margin": 0.05, "all methods": {"on_each_member's_sign": {"agree": 4, "disagree": 0}, "on_each_pair's_order": {"agree": 3, "disagree": 0}}, "r²SCAN against HSE06": {"on_each_member's_sign": {"agree": 3, "disagree": 0}, "on_each_pair's_order": {"agree": 3, "disagree": 0}, "mean_difference": -0.28, "mean_absolute_difference_as_percent_of_the_mean_size": 6.3, "mean_absolute_difference_in_changes_between_members_as_percent_of_their_mean_size": 5.6}, "DD-RSH-CAM against HSE06": {"on_each_member's_sign": {"agree": 2, "disagree": 0}, "on_each_pair's_order": {"agree": 1, "disagree": 0}, "mean_difference": 1.65, "mean_absolute_difference_as_percent_of_the_mean_size": 40.4, "mean_absolute_difference_in_changes_between_members_as_percent_of_their_mean_size": 27.1}}}, {"quantity": "formation energy from the elements at 0 K, with the Fermi level in mid-gap, in eV", "methods_and_checks": ["The guest comes from its element at 0 K, and any atom that it replaces returns to its own, so no compound limits their chemical potentials. The Fermi level is in the middle of HSE06's gap, and each method has its own lowest charge there. The elements have r²SCAN's structures and magnetic orders in each method, but for weak moments and moves worth under 0.05 eV, and any change that r²SCAN found in a larger supercell is added in each. Unless it's noted otherwise, the r²SCAN and rev-vdW-DF2 values are VASP's, shifted by our DFT code's difference from it on single points in r²SCAN. The HSE06 value comes from the same code and supercells as its levels, with no dispersion forces. The rev-vdW-DF2 value comes from single points in VASP on r²SCAN's structures and spins, at each charge within 0.5 eV of the lowest in r²SCAN. HSE06's and rev-vdW-DF2's formation energies haven't been checked against measurements."], "members": [{"member": "MgZn7Se8 (F-43m)", "note": "HSE06's value rests on elemental Mn, and a hybrid is poorly suited to a magnetic metal.", "r²SCAN": 0.91, "HSE06": 0.17, "rev-vdW-DF2": 1.63}, {"member": "Mg3CdTe4 (P-43m)", "note": "HSE06's value rests on elemental Mn, and a hybrid is poorly suited to a magnetic metal. It has no larger supercell.", "r²SCAN+rVV10": 0.9, "HSE06": 0.08, "rev-vdW-DF2": 1.57}, {"member": "MgZnSe2 (P-4m2)", "note": "HSE06's value rests on elemental Mn, and a hybrid is poorly suited to a magnetic metal.", "r²SCAN+rVV10": 0.98, "HSE06": 0.17, "rev-vdW-DF2": 1.65}, {"member": "MgZnO2 (Pmc2_1)", "note": "The charge in mid-gap is +1 in r²SCAN, 0 in HSE06, +1 in rev-vdW-DF2. HSE06's value rests on elemental Mn, and a hybrid is poorly suited to a magnetic metal.", "r²SCAN": 1.83, "HSE06": 1.2, "rev-vdW-DF2": 2.32}, {"member": "MgAl2O4 (Fd-3m)", "note": "HSE06's value rests on elemental Mn, and a hybrid is poorly suited to a magnetic metal.", "r²SCAN": 2.14, "HSE06": 1.36, "rev-vdW-DF2": 2.94}, {"member": "MgF2 (P4_2/mnm)", "note": "HSE06's value rests on elemental Mn, and a hybrid is poorly suited to a magnetic metal.", "r²SCAN": 2.83, "HSE06": 1.98, "rev-vdW-DF2": 3.85}], "agreement": {"margin": 0.1, "all methods": {"on_each_member's_sign": {"agree": 5, "disagree": 0, "too_close_to_tell": 1}, "on_each_pair's_order": {"agree": 12, "disagree": 0, "too_close_to_tell": 3}}, "rev-vdW-DF2 against HSE06": {"on_each_member's_sign": {"agree": 5, "disagree": 0, "too_close_to_tell": 1}, "on_each_pair's_order": {"agree": 12, "disagree": 0, "too_close_to_tell": 3}, "mean_difference": 1.5, "mean_absolute_difference_as_percent_of_the_mean_size": 181.5, "mean_absolute_difference_in_changes_between_members_as_percent_of_their_mean_size": 29.2}, "r²SCAN against HSE06": {"on_each_member's_sign": {"agree": 4, "disagree": 0}, "on_each_pair's_order": {"agree": 6, "disagree": 0}, "mean_difference": 0.75, "mean_absolute_difference_as_percent_of_the_mean_size": 63.7, "mean_absolute_difference_in_changes_between_members_as_percent_of_their_mean_size": 12.5}, "r²SCAN+rVV10 against HSE06": {"on_each_member's_sign": {"agree": 1, "disagree": 0, "too_close_to_tell": 1}, "on_each_pair's_order": {"agree": 0, "disagree": 0, "too_close_to_tell": 1}, "mean_difference": 0.815, "mean_absolute_difference_as_percent_of_the_mean_size": 652.0, "mean_absolute_difference_in_changes_between_members_as_percent_of_their_mean_size": null}}}]}